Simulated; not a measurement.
{"formula": "Ba4YCuW2O12", "space_group": "P4/mmm", "property": "Seebeck coefficient against doping and temperature", "of": {"carriers": "electrons"}, "method": {"name": "Boltzmann equation at a constant relaxation time, on r²SCAN's bands with spin–orbit coupling", "program": "The DFT code and BoltzTraP2 26.3.1", "known_error": "In our tests on six undoped semimetals at 300 K, it had the wrong sign in four, and missed the measured coefficients by 9 to 177 μV/K. In later tests with the DFT code on ScAs and WSi₂, whose bands overlap by over 1 eV, it had the right signs, and missed their small coefficients by up to 7 μV/K. In our tests on 18 doped crystals with gaps under 1 eV in r²SCAN, it missed 76 measured coefficients by 24 μV/K in the median, and nine in ten by under 100. Our checks add no k-points between the lines that a note describes, so a value can occasionally be off by several times what they show, above all where many bands cross near an edge, as in a supercell."}, "notes": ["The undoped values hang on the gap, and the coefficient above all on the assumption that electrons and holes have the same relaxation time.", "Each mass is that of one parabolic band with as many electrons and the same conductivity or Seebeck coefficient. Those are of the electrons alone, and count the undoped crystal's own among them.", "While one sign of carrier conducts, the coefficient depends on how the relaxation time changes with energy, and not on its length. The second set of values has scattering in proportion to the density of states, which in doped crystals missed measurements by more, nearly always falling short, and sometimes had the wrong sign.", "Doping only moves the Fermi level in the static crystal's bands, which is crude at 10²¹ per cm³. Phonon drag and polarons are left out, and whether the crystal can be so doped or so heated isn't calculated.", "The remaining notes are on the crystal's structure and ground state.", "r²SCAN binds monovalent Cu in oxides too weakly against divalent Cu and the metal, by about 0.1 eV for each Cu atom in our test against measurement. So it makes Cu₂O unstable against CuO and Cu, though the real one is stable.", "r²SCAN puts Cu's and Ag's filled d levels too high, so such a compound's gap is typically 0.8 to 1.5 eV too narrow, and can close."], "caution": "Some of these results are doubtful; see the notes after them.", "structure": {"cell": {"a": 5.876, "c": 8.365}, "sites": [["Ba", "4i", 0, 0.5, 0.2659], ["Y", "1a", 0, 0, 0], ["Cu", "1d", 0.5, 0.5, 0.5], ["W", "1b", 0, 0, 0.5], ["W", "1c", 0.5, 0.5, 0], ["O", "2g", 0, 0, 0.2661], ["O", "2h", 0.5, 0.5, 0.2272], ["O", "4j", 0.2666, 0.2666, 0], ["O", "4k", 0.2304, 0.2304, 0.5]], "relaxed_in": "r²SCAN", "starting_structure": "a calculated one from the Materials Project"}, "values": {"net_doping_per_cm3": [1e+18, 1e+19, 1e+20, 1e+21], "seebeck_coefficient_microvolt_per_K": {"300 K": [-99, -170, -130, -16], "600 K": [-59, -68, -113, -35], "900 K": [-55, -58, -79, -56]}, "seebeck_coefficient_with_scattering_by_density_of_states_microvolt_per_K": {"300 K": [-265, -256, -126, -7], "600 K": [-179, -177, -148, -8], "900 K": [-143, -142, -130, -15]}, "seebeck_coefficient_by_axis_microvolt_per_K": {"a": {"300 K": [-110, -177, -130, -16], "600 K": [-79, -86, -120, -33], "900 K": [-75, -77, -92, -50]}, "c": {"300 K": [608, 610, 116, -209], "600 K": [445, 450, 496, -443], "900 K": [352, 353, 352, -367]}}, "conductivity_over_relaxation_time_1e18_per_ohm_m_s": {"300 K": [0.59, 0.74, 3.8, 28], "600 K": [3.8, 3.8, 5.2, 27], "900 K": [7.8, 7.8, 8.7, 26]}, "conductivity_over_relaxation_time_by_axis_1e18_per_ohm_m_s": {"a": {"300 K": [0.87, 1.1, 5.7, 43], "600 K": [5.4, 5.6, 7.8, 41], "900 K": [11, 11, 13, 38]}, "c": {"300 K": [0.028, 0.019, 0.0067, 0.036], "600 K": [0.42, 0.39, 0.19, 0.42], "900 K": [1.1, 1.1, 0.79, 1.4]}}, "undoped_seebeck_coefficient_microvolt_per_K": {"300 K": -88, "600 K": -59, "900 K": -55}, "undoped_seebeck_coefficient_with_scattering_by_density_of_states_microvolt_per_K": {"300 K": -264, "600 K": -179, "900 K": -143}, "undoped_seebeck_coefficient_by_axis_microvolt_per_K": {"a": {"300 K": -99, "600 K": -78, "900 K": -75}, "c": {"300 K": 606, "600 K": 444, "900 K": 352}}, "undoped_conductivity_over_relaxation_time_1e18_per_ohm_m_s": {"300 K": 0.58, "600 K": 3.7, "900 K": 7.8}, "undoped_conductivity_over_relaxation_time_by_axis_1e18_per_ohm_m_s": {"a": {"300 K": 0.86, "600 K": 5.4, "900 K": 11}, "c": {"300 K": 0.029, "600 K": 0.42, "900 K": 1.1}}, "undoped_carriers_of_each_sign_per_cm3": {"300 K": 1.1e+19, "600 K": 7.6e+19, "900 K": 1.8e+20}, "fermi_level_above_the_conduction_band_bottom_eV": {"300 K": [-0.04, -0.03, 0.04, 0.36], "600 K": [-0.01, 0.0, 0.04, 0.36], "900 K": [0.03, 0.03, 0.06, 0.33]}, "conductivity_mass_in_electron_masses": {"300 K": [0.73, 0.73, 0.75, 0.99], "600 K": [0.78, 0.78, 0.79, 1.0], "900 K": [0.84, 0.84, 0.85, 1.1]}, "seebeck_mass_in_electron_masses": {"300 K": [1.3, 1.2, 1.1, 0.55], "600 K": [0.96, 0.95, 0.92, 0.59], "900 K": [0.82, 0.82, 0.8, 0.64]}, "highest_power_factor_over_relaxation_time_1e10_W_per_m_K2_s": {"300 K": 6.5, "600 K": 9.5, "900 K": 11}, "doping_at_that_power_factor_per_cm3": {"300 K": 8e+19, "600 K": 2e+20, "900 K": 4e+20}, "seebeck_coefficient_at_that_power_factor_microvolt_per_K": {"300 K": -149, "600 K": -104, "900 K": -87}, "gap_of_these_bands_eV": 0.12}, "ground_state": {"method": "r²SCAN", "program": "dft", "energy_above_hull_meV_per_atom": 39, "magnetic_order": "none"}, "notes_on_the_results": {"notes": ["The undoped crystal's own electrons and holes change the coefficient by 10 μV/K or more up to 10¹⁹ per cm³ at 300 K, up to 10²⁰ at 600 K and up to 10²⁰ at 900 K, and the second set's often at heavier doping and lower temperature too. Those values hang on the gap, and on giving electrons and holes the same relaxation time. r²SCAN usually makes a gap too narrow. HSE06 gives these bands a gap of 1.37 eV.", "The bands have a gap of 0.12 eV, against a gap of 0.14 eV without spin–orbit coupling. A narrow gap or an overlap can change much with the method, and these results with it.", "Within 0.3 eV of their bottom, the conduction bands have minima at Γ (one valley).", "The sums count the calculated bands' states within 1.2 eV of the band edges, with BoltzTraP2's limit on the Fermi function's argument (fd._FD_XMAX) set to 60. For the second set, our script finds the mean squared velocity at each energy in bins of 0.005 meV, on up to eight randomly shifted k-meshes.", "BoltzTraP2 interpolated the bands from 290 k-points that symmetry leaves distinct, and misses further points near the edges by about 1 meV. The crystal's lattice planes lie up to 8.4 Å apart, so each k-point near a band edge was put on a line of 12 across the zone, at right angles to those planes. As a check, the sums were repeated with lines of half as many, and with a Fourier series that is smoother from one line to the next, and on a coarser mesh of the interpolated bands, each time with other random shifts. That changes the given tables of Seebeck coefficients and conductivities by 4% or less, with a coefficient's size taken as at least 86 μV/K and at most 500.", "The values without an axis are for grains of all orientations side by side. It can conduct under 5% as well along c as it does at best, so the coefficient there is of little use, and a few carriers of the other sign can set it.", "The highest power factor is sought among the dopings of 10¹⁷ to 10²¹ per cm³ that give the coefficient the carriers' own sign, and leave the Fermi level within 0.5 eV of the gap. At 900 K its coefficient is under 100 μV/K in size, so the carriers' own conduction of heat would leave a poor thermoelectric."]}, "run_times": {"this_property": ["r²SCAN+SOC single point with band energies, 3 runs (20 atoms, 64 k-points): from 34 s (bands at 24 k-points) to 2.3 min (bands at 122 k-points) on 16 vCPUs, summing to 4.0 min.", "r²SCAN+SOC single point with band energies (20 atoms, 64 k-points, bands at 138 k-points): 1.8 min on 16 vCPUs (Intel Xeon).", "BoltzTraP2, band interpolation and Boltzmann transport, 4 runs (20 atoms, 9 bands): from 8 s to 19 s (both of those: 290 irreducible k-points) on 4 vCPUs (Intel Xeon), summing to 45 s.", "BoltzTraP2, band interpolation and search for valleys (20 atoms, 9 bands, 158 irreducible k-points): 3 s on 4 vCPUs (AMD EPYC).", "Together these used 95 vCPU-minutes."]}}